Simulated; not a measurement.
{"formula": "Y2Ir5GaB2", "space_group": "P4/mbm", "property": "electric field gradients and quadrupole couplings", "method": {"name": "r²SCAN", "program": "dft", "known_error": "These runs use's own PAW data, which differ from the ground state's."}, "notes": ["The gradients are for atoms at rest. Vzz is the tensor's principal value of largest size. A coupling is the size of eQVzz/h, for the isotope's tabulated quadrupole moment Q (Stone, IAEA, INDC(NDS)-0833, 2021). A site's number counts its element's sites in the structure's order.", "Spin–orbit coupling is left out, which can move the gradients at and beside Ir. In our tests it moved some heavy elements' by next to nothing, and Bi's in Bi₂Se₃ by over half."], "caution": "Some of these results are doubtful; see the notes after them.", "values": {"sites": {"Y": {"Vzz_1e21_V_per_m2": 6.05, "asymmetry": 0.83}, "Ir1": {"Vzz_1e21_V_per_m2": 15.2, "asymmetry": 0.93, "Vzz_axis": "along c", "isotope": "191Ir", "quadrupole_coupling_size_MHz": 301, "highest_NQR_line_MHz": 171}, "Ir2": {"Vzz_1e21_V_per_m2": 10.4, "asymmetry": 0.88, "Vzz_axis": "along c", "isotope": "191Ir", "quadrupole_coupling_size_MHz": 206, "highest_NQR_line_MHz": 116}, "Ga": {"Vzz_1e21_V_per_m2": 5.17, "asymmetry": 0.0, "isotope": "69Ga", "quadrupole_coupling_size_MHz": 21.4, "highest_NQR_line_MHz": 10.7}, "B": {"Vzz_1e21_V_per_m2": -0.26, "asymmetry": 0.74, "isotope": "11B", "quadrupole_coupling_size_MHz": 0.253, "highest_NQR_line_MHz": 0.138}}}, "structure": {"cell": {"a": 9.552, "c": 3.141}, "sites": [["Y", "4g", 0.1771, 0.6771, 0], ["Ir", "2c", 0, 0.5, 0.5], ["Ir", "8j", 0.0684, 0.2195, 0.5], ["Ga", "2a", 0, 0, 0], ["B", "4g", 0.3781, 0.8781, 0]], "relaxed_in": "r²SCAN", "starting_structure": "a calculated one from the Alexandria database"}, "ground_state": {"method": "r²SCAN", "program": "dft", "energy_above_hull_meV_per_atom": 15, "magnetic_order": "none"}, "notes_on_the_results": {"notes": ["By Löwdin's projections in the DFT code, Ir1's d orbitals hold 7.88 electrons, and dxy + dx²−y² − (dxz + dyz)/2 − dz² is +0.05, with z along the axis of Vzz; Ir2's d orbitals hold 7.97 electrons, and dxy + dx²−y² − (dxz + dyz)/2 − dz² is +0.05, with z along the axis of Vzz. These counts move charge from anions to cations, so they compare only between sites with like neighbours, and to about 0.03 electron. A positive imbalance makes Vzz more positive, but uneven p orbitals, which aren't counted, often outweigh it.", "The gradient at Ir1 and Ir2 is less sure than the known error says.", "At Y, Ga and B, a coarser mesh of k-points may change the gradient by up to a quarter, or by 0.04 × 10²¹ V/m² where it is small.", "Where the asymmetry is near 1, Vzz's sign and axis say little."]}, "run_times": {"this_property": ["r²SCAN single point with electric field gradients (20 atoms, 640 k-points): 1.7 min on 4 vCPUs (Intel Xeon).", "r²SCAN single point with electric field gradients on a coarser k-mesh as a check (20 atoms, 324 k-points): 78 s on 4 vCPUs (Intel Xeon).", "r²SCAN single point (20 atoms, 324 k-points): 24 s on 16 vCPUs (Intel Xeon).", "Together these used 18 vCPU-minutes."]}}